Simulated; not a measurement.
{"formula": "Mg2FePt5", "space_group": "Pbam", "property": "magnetic moments under pressure", "method": {"name": "r²SCAN, from cells of slightly less and more volume with the shape and atoms relaxed, at 0 K", "program": "dft", "known_error": "In our tests of r²SCAN on three strongly magnetic metals, the net moment's fall with pressure was within 12% of the measured one in two of them, but three times too small in YFe₂, and in 29 crystals whose d ln m/d ln V was 1 or more, another meta-GGA found no magnetic order in half, and typically differed by a factor of two in the rest."}, "notes": ["The values leave out spin–orbit coupling.", "The remaining notes are on the crystal's structure and ground state.", "r²SCAN puts the magnetic metals Cr, Fe and Co too low in energy beside many of their compounds, so one that has been made can seem unstable, most of all where that element is among its competing phases.", "r²SCAN can give a metal moments that are too large, or that the real one lacks, and can choose the wrong order."], "values": {"log_moment_slope_with_log_volume": 0.4, "hydrostatic_bulk_modulus_GPa": 186}, "structure": {"cell": {"a": 5.48, "b": 10.872, "c": 4.017}, "sites": [["Mg", "4g", 0.2032, 0.3631, 0], ["Fe", "2b", 0, 0, 0.5], ["Pt", "2d", 0, 0.5, 0.5], ["Pt", "4g", 0.2104, 0.1104, 0], ["Pt", "4h", 0.0434, 0.7585, 0.5]], "relaxed_in": "r²SCAN", "starting_structure": "a guess, made by putting other elements into another crystal's structure, and relaxing or resizing it with learned potentials"}, "ground_state": {"method": "r²SCAN", "program": "dft", "energy_above_hull_meV_per_atom": 2, "magnetic_order": "antiferromagnetic"}, "notes_on_the_results": {"notes": ["With 2% less and more volume (steps of 0.02 in ln V), and the shape and atoms relaxed, in the same magnetic order, the pressure changes by +3.90 and −3.52 GPa, which is a bulk modulus of 186 GPa. Each 1% of volume changes a by 0.33%, b by 0.33% and c by 0.35%.", "The integral of the spin density's size, which is 0.56 μB per atom, changes by −0.83% when squeezed and by +0.78% when stretched, so d ln m/d ln V is 0.40."]}, "run_times": {"this_property": ["r²SCAN relaxation in a fixed cell, 8 runs (32 atoms, 192 k-points, spin-polarised): from 74 s (3 steps) to 3.7 min (4 steps) on 16 vCPUs, summing to 22 min."]}}